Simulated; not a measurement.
{"fragment": "CH2OH", "formula": "CH3O", "face": "CsCl-type RuSi(110)", "about": "Part of a network of reactions for the thermal atomic layer deposition of RuSi on itself. The slab was cut from the crystal at rev-vdW-DF2's lattice (a = 2.931 Å), and is 6.3 Å thick, with its lowest 50% of atoms held and Ru and Si outermost. In rev-vdW-DF2 it had the lowest surface energy of 8 endings of 5 low-index faces that aren't polar, each in its smallest cell, at chemical potentials midway between those of the film's equilibria with its two neighbouring solids. In rev-vdW-DF2's tests of this slab with Cl, CO and an adatom, a finer k-mesh than the energies' moved an energy of adsorption by up to 0.03 eV (1.5%), a wider cell (where the site was the same) by 0.02 eV (1.1%), and more held layers by 0.04 eV (2.2%), where the percentages are of those energies' mean size. The film is taken to be this form of the crystal, though it may grow in another, or be amorphous.", "method": "Plane-wave PAW DFT. rev-vdW-DF2 made the structures and vibrations, from starts that learned potentials proposed, and r²SCAN+rVV10, optB88-vdW and RPBE are single points on those structures. optB88-vdW is close kin to rev-vdW-DF2, so their agreement shows little, and RPBE has no dispersion, so it binds large fragments too weakly. A star marks what is adsorbed. Each fragment is alone in its cell on a clean face, where a film that grows is crowded and rough. Energies are electronic, with no zero-point energy unless they say so. The slab is Ru32Si32, with its lowest 32 atoms held, in a cell of 0.97 nm² by 22.5 Å, with a dipole correction. Its k-mesh is 2×2 shifted for structures and 3×3 for energies, which are extrapolated from a Gaussian smearing of 0.2 eV. Each energy had a search for lower electronic states. rev-vdW-DF2's also tested for a magnet, and the other methods have spin only where it found one. Free molecules and solids were relaxed in rev-vdW-DF2 too, in cells and meshes of their own, and each method has one cutoff for them and the slab. Atoms count as bonded within 1.22 times the sum of their covalent radii plus 0.1 Å, and hollows of different stacking aren't told apart. Wavenumbers are with the slab held still, so by the reduced mass the stretch of a bond to one of its atoms is too low, by up to about half where that atom is much the lighter.", "search": "The learned potential PET-MAD relaxed 40 starts, which were made by docking it at random sites. It then tried 16 changes to the lowest. Another learned potential relaxed 96 more starts. DFT relaxed 5 of the proposed structures.", "known_errors": ["Against 9 binding energies of H, O and small molecules on Ru, Rh and Ir, derived from measurements, the mean absolute error was 0.33 eV (29% of the mean size) in rev-vdW-DF2, 0.49 (43%) in r²SCAN+rVV10, 0.33 (29%) in optB88-vdW and 0.29 (25%) in RPBE. In rev-vdW-DF2, all of them were too strong. RPBE's error is mostly that of NH₃ and two alkanes, which it binds too weakly or not at all. In rev-vdW-DF2, 7 differences between them of over 0.2 eV (0.61 on average) were 25% off, and 100% had the right sign. So rev-vdW-DF2 missed our pass mark (0.2 eV and 25%, with differences under 50% off and 85% right in sign). Trends between faces are barely tested. No measured case had a halogen, a precursor or a large ligand, or was on Mo or a compound.", "A random 75 early fragments were searched again, about three times as hard and from another seed. In rev-vdW-DF2 that found a state over 0.1 eV lower (3% of a mean formation energy) in 6 of them, by at most 0.8 eV. The larger ones among them had had about 50 to 65 starts on PET-MAD, where later ones have 112."], "formation_energy_eV": {"reaction": "CH4(g) + H2O(g) → CH2OH* + 1.5 H2(g)", "rev-vdW-DF2": 1.33, "r²SCAN+rVV10": 1.41, "optB88-vdW": 1.32, "RPBE": 2.11, "range": "0.79 eV, 51% of their mean size (0.09 eV without RPBE)", "signs": "agree"}, "in_rev-vdW-DF2": {"bonded": "C to 1 Ru; O to 1 Ru", "bonds_to_the_slab_Å": {"C1–Ru(s)": [2.16], "O4–Ru(s)": [2.29]}, "own_bonds_Å": {"C1–H2": 1.1, "C1–H3": 1.1, "C1–O4": 1.49, "O4–H5": 0.98}, "bader_charge_e": -0.22, "bader_charges_e": {"C1": 0.2, "H2": 0.01, "H3": 0.03, "O4": -1.02, "H5": 0.56}, "work_function_eV": {"clean": 5.14, "with_it": 4.6}, "d_band_centre_of_the_bonded_atoms_when_clean_eV": -1.33, "largest_move_of_a_slab_atom_Å": 0.15, "wavenumbers_cm-1": "102 132 164 297 453 498 645 789 1073 1152 1254 1408 2961 3027 3618", "poses_and_their_eV_above_it_on_the_structures_mesh": [["C to 1 Ru; O to 1 Ru", 0.0], ["C to 1 Ru; O to 1 Si", 0.12], ["C to 1 Ru", 0.17], ["C to 1 Si; O to 1 Ru", 0.29]], "structure_Å": "C1 0.00 0.00 2.04; H2 0.93 -0.23 2.58; H3 -0.54 0.80 2.56; O4 -0.88 -1.19 2.11; H5 -0.39 -1.92 2.54; Ru(s) 0.35 0.53 -0.02; Ru(s) -1.30 -1.79 -0.07"}, "run_times": ["a search for a fragment's poses with the learned potential PET-MAD (69 atoms): 148 s on 16 vCPUs (AMD EPYC).", "relaxations with a learned potential, and not DFT (69 atoms): 8 s on one shared H100.", "rev-vdW-DF2 relaxation of a slab, 6 runs (64 to 69 atoms): 22 to 113 s each on 16 vCPUs (AMD EPYC).", "rev-vdW-DF2 single point on a slab, with a search for lower electronic states, 3 runs (64 to 69 atoms): 13 to 281 s each on 16 vCPUs (AMD EPYC).", "r²SCAN+rVV10 single point on a slab, with a search for lower electronic states, 2 runs (64 to 69 atoms): 57 to 118 s each on 16 vCPUs (AMD EPYC).", "optB88-vdW single point on a slab, with a search for lower electronic states, 2 runs (64 to 69 atoms): 25 to 49 s each on 16 vCPUs (AMD EPYC).", "RPBE single point on a slab, with a search for lower electronic states, 2 runs (64 to 69 atoms): 15 to 32 s each on 16 vCPUs (AMD EPYC).", "rev-vdW-DF2 force constants of an adsorbate by finite differences in the DFT code (69 atoms): 471 s on 16 vCPUs (AMD EPYC)."]}